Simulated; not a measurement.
{"formula": "Ni3(PO4)2", "space_group": "P2_1/c", "property": "effective masses", "method": {"name": "r²SCAN+U without spin–orbit coupling or phonons, as the bare bands' conductivity masses, averaged over each edge's carriers at 300 K", "program": "The DFT code and BoltzTraP2 26.3.1"}, "notes": ["A carrier's mass is the harmonic mean over directions.", "The distance to the next band is the least at one k-point, among the states within 0.1 eV of the edge.", "The moments are held in their order, which a real crystal may have lost at 300 K. Another order, even of nearly the same energy, can halve or double a heavy mass.", "Values are capped at 50 mₑ. A heavier mass is only rough, and the interpolation's noise can make it far too light.", "These masses can depend strongly on the U, and with the same U two codes differed by a quarter in one of our tests. Real carriers in such a crystal may hop as small polarons, which are left out.", "Coordinates of k are in the reciprocal axes of the conventional cell.", "The remaining notes are on the crystal's structure and ground state.", "A crystal with this formula and space group has been made, but this one began from another, predicted structure, and needn't have the same arrangement of atoms.", "In our tests on oxides of divalent Mn or Ni, the gap in r²SCAN with a U was mostly too narrow, by up to 1.8 eV.", "r²SCAN+U can choose the wrong magnetic order, or give one to a crystal that really has none."], "caution": "Some of these results are doubtful; see the notes after them.", "structure": {"cell": {"a": 8.635, "b": 10.942, "c": 6.09, "beta": 100.32}, "sites": [["Ni", "4e", 0.079, 0.1149, 0.1172], ["Ni", "4e", 0.2754, 0.0905, 0.6601], ["Ni", "4e", 0.3594, 0.6934, 0.6197], ["P", "4e", 0.0912, 0.6335, 0.8905], ["P", "4e", 0.3978, 0.087, 0.1909], ["O", "4e", 0.0639, 0.2025, 0.5965], ["O", "4e", 0.0704, 0.5639, 0.6653], ["O", "4e", 0.1399, 0.5552, 0.0959], ["O", "4e", 0.2237, 0.7258, 0.8699], ["O", "4e", 0.2722, 0.0792, 0.9758], ["O", "4e", 0.2956, 0.131, 0.3586], ["O", "4e", 0.4757, 0.5388, 0.7504], ["O", "4e", 0.4795, 0.6844, 0.337]], "relaxed_in": "r²SCAN+U (U = 2.4 eV on Ni)", "starting_structure": "a calculated one from the Materials Project"}, "values": {"electron_mass_mₑ": "over 50", "electron_masses_by_direction_mₑ": {"along c": "over 50", "normal to the bc plane": "over 50", "along b": "over 50"}, "electron_density_of_states_mass_mₑ": 22, "effective_density_of_conduction_states_at_300_K_per_cm3": 2.6e+21, "conduction_bottom_at": "zone-boundary point k = (0.5, 0.5, 0)", "distance_to_the_next_conduction_band_of_its_spin_eV": 0.02, "hole_mass_mₑ": 11, "hole_masses_by_direction_mₑ": {"along c": 5.4, "normal to the bc plane": 19, "along b": 33}, "hole_density_of_states_mass_mₑ": 9.3, "effective_density_of_valence_states_at_300_K_per_cm3": 7.2e+20, "valence_top_at": "near k = (0.21, 0.3, 0.47)", "distance_to_the_next_valence_band_of_its_spin_eV": 0.01}, "ground_state": {"method": "r²SCAN+U", "program": "dft", "energy_above_hull_meV_per_atom": 42, "magnetic_order": "antiferromagnetic"}, "notes_on_the_results": {"notes": ["Electrons, whose edge lies at the zone-boundary point k = (0.5, 0.5, 0): 83 mₑ along c, 360 normal to the bc plane and 2000 along b, with a harmonic mean of 200. Their density-of-states mass, with all bands and valleys, is 21.9 mₑ. At the edge's own wavevector, the next band of its spin lies 0.04 eV higher. Among the states within 0.1 eV of the edge, that vertical distance falls to about 0.02 eV.", "The valence band comes within 0.02 eV of its top at a point near k = (0.19, 0.31, 0.46) too.", "HSE06 puts the valence top at zone-boundary point k = (0, 0.5, 0.5), so the holes' masses may differ from these.", "The remaining notes are on the crystal's structure and ground state.", "The crystal lies 42 meV per atom above another structure of this formula, a measured one (COD 9005770) in space group P2_1/c too but with its atoms arranged differently."], "on_the_method": {"known_error": "We have no test on magnets or on bands as narrow as its electrons' and holes', whose masses depend strongly on the functional and the U, and whose real carriers often hop as small polarons."}}, "run_times": {"this_property": ["r²SCAN+U single point with band energies, 9 runs (52 atoms, 72 k-points, spin-polarised): from 1.7 min (bands at 55 k-points) to 6.7 min (bands at 160 k-points) on 16 vCPUs (Intel Xeon), summing to 37 min.", "BoltzTraP2, band interpolation and Boltzmann transport (52 atoms, 34 bands, 363 irreducible k-points): 7 s on 4 vCPUs (AMD EPYC).", "Together these used 9.9 vCPU-hours."]}}